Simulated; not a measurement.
{"formula": "K3InV2O8", "space_group": "P-3m1", "property": "band gap", "method": {"name": "HSE06, without phonons or spin–orbit coupling, but for the values that name the coupling", "program": "dft"}, "values": {"band_gap_eV": 5.08, "gap_type": "direct", "valence_top_at": "M", "conduction_bottom_at": "M", "least_direct_gap_eV": 5.08, "band_gap_with_spin_orbit_eV": 5.08}, "structure": {"cell": {"a": 5.795, "c": 7.442}, "sites": [["K", "1a", 0, 0, 0], ["K", "2d", "1/3", "2/3", 0.3191], ["In", "1b", 0, 0, 0.5], ["V", "2d", "1/3", "2/3", 0.7545], ["O", "2d", "1/3", "2/3", 0.9753], ["O", "6i", 0.1715, 0.8285, 0.6733]], "relaxed_in": "r²SCAN", "starting_structure": "a calculated one, made by putting other elements into a structure from the Materials Project or the Crystallography Open Database and relaxing it with the learned potential PET-OMat"}, "ground_state": {"method": "r²SCAN", "program": "dft", "energy_above_hull_meV_per_atom": 0, "band_gap_eV": 3.89, "magnetic_order": "none"}, "notes_on_the_results": {"notes": ["Spin–orbit coupling doesn't change the gap in r²SCAN on this structure, and so is taken not to change HSE06's."], "on_the_method": {"known_error": "In our tests on 35 oxides of early transition metals to which it gave over 4 eV, HSE06's gap was always wider than the measured one, mostly an edge of absorption, by 1.0 eV on average."}}, "run_times": {"this_property": ["HSE06 single point with band energies (14 atoms, 36 k-points, bands at 3 k-points): 18 s on 16 vCPUs (AMD EPYC).", "r²SCAN+SOC single point with band energies (14 atoms, 48 k-points, with a search for the band edges over many further k-points): 9 s on 16 vCPUs (AMD EPYC).", "Together these used 7.2 vCPU-minutes.", "Of these, the runs added for a study of the band edges with spin–orbit coupling (methods run: r²SCAN+SOC) used 2.4 vCPU-minutes.", "A calculation may also rest on runs that weren't added for it."]}}